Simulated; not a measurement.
{"formula": "Rb2PuZrSe4", "space_group": "P2/m", "property": "magnetic ground state among collinear orders", "method": {"name": "r²SCAN+rVV10", "program": "dft", "known_error": "On compounds of Ce, Yb and the actinides in our tests, it told rightly whether a magnet has a net moment or is an antiferromagnet in 29 of 41, and gave moments to 30 of 43 that have no magnetic order."}, "notes": ["The moments are spins alone, and a site's is that within a sphere whose radius is about 0.4 of its atom's shortest bond.", "A label such as Se1 counts that element's sites, in the structure's order.", "The values with spin–orbit coupling rest on a further run, with no atom moved and the spins started along c. All the others leave it out. A small change in an actinide's spin doesn't show that the coupling matters little.", "A partly filled 5f shell has several states in r²SCAN, and a calculation can end in one that is up to 0.1 eV per atom above the lowest, with another gap and another ranking of the magnetic orders. In our tests, r²SCAN's volumes for metals with moments on plutonium ran from 6% too small to 10% too large.", "The moments on plutonium are the spins alone, without the orbital moment, which opposes the spin and is usually as large or larger. The real moments on plutonium, and their order, may be quite different, and in many such metals they vanish. With five 5f electrons plutonium's real moment is about 1 μB at most, and with six it is zero, so a larger spin here doesn't mean a larger real moment.", "DFT can miss strong correlation in the 5f bands of plutonium, so the real states at the Fermi level may be quite different.", "r²SCAN+rVV10 can give a metal moments that are too large, or that the real one lacks, and can choose the wrong order."], "caution": "Some of these results are doubtful; see the notes after them.", "structure": {"cell": {"a": 7.212, "b": 4.107, "c": 8.245, "beta": 106.59}, "sites": [["Rb", "1a", 0, 0, 0], ["Rb", "1e", 0.5, 0.5, 0], ["Pu", "1f", 0, 0.5, 0.5], ["Zr", "1g", 0.5, 0, 0.5], ["Se", "2m", 0.2516, 0, 0.6994], ["Se", "2n", 0.2852, 0.5, 0.3063]], "relaxed_in": "r²SCAN+rVV10", "starting_structure": "a calculated one from the Alexandria database"}, "values": {"magnetic_order": "antiferromagnetic", "kind_of_order_is_decided_in_this_method": false, "net_moment_μB_per_formula_unit": 0.0, "site_moments_μB": {"Pu": [4.98, -4.98], "Zr": [0.38, -0.38], "Se1": [0.04, -0.04]}, "with_spin_orbit": {"sizes_of_spin_moments_μB": {"Pu": 4.76, "Zr": 0.4}}, "without_it_on_the_same_k_points": {"sizes_of_spin_moments_μB": {"Pu": 4.98, "Zr": 0.39}}, "list_of_orders": [{"order": "the ground state's order (spins opposed in none of the Pu–Pu pairs at 4.11 Å, none of the Pu–Zr pairs at 4.15 Å and all of the Pu–Pu pairs at 8.24 Å)", "energy_meV_per_magnetic_atom": -0.7}, {"order": "spins opposed in none of the Pu–Pu pairs at 4.11 Å, none of the Pu–Zr pairs at 4.15 Å and half of the Pu–Pu pairs at 8.24 Å", "energy_meV_per_magnetic_atom": -0.4}, {"order": "parallel spins", "energy_meV_per_magnetic_atom": 0}, {"order": "spins opposed in all of the Pu–Pu pairs at 4.11 Å, half of the Pu–Zr pairs at 4.15 Å and none of the Pu–Pu pairs at 8.24 Å", "energy_meV_per_magnetic_atom": 18.1}]}, "ground_state": {"method": "r²SCAN+rVV10", "program": "dft", "energy_above_hull_meV_per_atom": 28}, "notes_on_the_results": {"notes": ["By their coarse meshes of k-points, the list's energies can be several meV off.", "The magnetic order is undecided, since the lowest states are too close to rank with confidence. One of them has a net moment of 6.0 μB per formula unit, and the values are for another. Spins are parallel out to 8.21 Å, and opposed in all of the Pu–Pu pairs at 8.24 Å and in all of the Zr–Zr pairs at 8.24 Å. The spins form alternating (001) layers, 7.9 Å apart.", "This is the lowest state found from 13 collinear starts. The list's distances and energies, per Pu or Zr atom, are from rougher runs with fewer k-points, on the structure relaxed from parallel spins. With the full k-points, and relaxed only where that promised a gain, this state lies 1.7 meV per Pu or Zr atom below parallel spins. Relaxing this order promised next to no gain, so its structure is the one to which the parallel start relaxed. The list leaves out further states, from +18.7 up."]}}